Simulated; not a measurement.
{"formula": "Ti6O11", "space_group": "P-1", "property": "surface energy and band edges", "of": {"face": "(0 1 0)", "termination": "O, with TiO at 0.38 Å beneath it as cut"}, "method": {"name": "r²SCAN+U (U = 1.4 eV on Ti) on a slab, with HSE06 for the band edges that are marked so", "program": "dft", "known_error": "Magnets with a gap are untested, and on ten faces of other crystals ionisation energies were on average 0.8 eV too low in r²SCAN and 0.4 eV off in HSE06, and up to 1.7 and 1.1 too low. No slab in those tests had a U."}, "notes": ["The slab was started in the crystal's magnetic order, and no other was tried at the face.", "The moments are sizes, for each element's outermost atoms, however deep those lie. Each is within a sphere whose radius is about 0.4 of its atom's shortest bond, so a change in that bond at the face changes the value by that alone.", "The cut breaks 14.9 Ti–O (1.98 to 2.06 Å) bonds per nm², for the two new faces together.", "The slab is bare and stoichiometric. A learned potential (PET-OMat) chose its cut and starting positions, from which r²SCAN+U relaxed it, with its middle held. A reconstruction may have been missed.", "The remaining notes are on the crystal's structure and ground state.", "r²SCAN+U can choose the wrong magnetic order, or give one to a crystal that really has none.", "A U can give moments to a compound with one d electron that really has none, as it does the metal SrVO₃, and VO₂, whose ions really pair."], "caution": "Some of these results are doubtful; see the notes after them.", "values": {"surface_energy_J_per_m2": 1.1, "ionisation_energy_eV": 4.15, "electron_affinity_eV": 3.65, "ionisation_energy_hse06_eV": 4.43, "electron_affinity_hse06_eV": 3.34, "gap_at_face_eV": 0.5, "tensile_surface_stress_averaged_over_directions_N_per_m": -0.2, "outer_atoms_move_out_from_slab_middle_A": {"O": 0.09}, "moment_within_spheres_of_topmost_atoms_μB": {"Ti": 0.01}, "their_moment_within_spheres_in_the_crystal_μB": {"Ti": 0.09}}, "structure": {"cell": {"a": 5.601, "b": 7.152, "c": 9.72, "alpha": 89.73, "beta": 79.42, "gamma": 71.28}, "sites": [["Ti", "2i", 0.1783, 0.3033, 0.0685], ["Ti", "2i", 0.1863, 0.8009, 0.0638], ["Ti", "2i", 0.2269, 0.366, 0.4175], ["Ti", "2i", 0.2213, 0.8651, 0.4183], ["Ti", "2i", 0.3094, 0.4318, 0.7593], ["Ti", "2i", 0.3163, 0.9357, 0.7552], ["O", "2i", 0.0038, 0.6035, 0.1074], ["O", "2i", 0.052, 0.9269, 0.2433], ["O", "2i", 0.1022, 0.1465, 0.4729], ["O", "2i", 0.1218, 0.484, 0.6128], ["O", "2i", 0.1907, 0.6999, 0.856], ["O", "2i", 0.2156, 0.0331, 0.9645], ["O", "2i", 0.3486, 0.2356, 0.2197], ["O", "2i", 0.369, 0.5773, 0.3467], ["O", "2i", 0.4014, 0.8032, 0.5775], ["O", "2i", 0.4337, 0.1445, 0.7043], ["O", "2i", 0.4814, 0.328, 0.9302]], "relaxed_in": "r²SCAN+U (U = 1.4 eV on Ti)", "starting_structure": "a measured one from the Crystallography Open Database", "slab": {"atoms": 204, "thickness_A": 20.3, "surface_cell": {"a": 5.6, "b": 19.22, "gamma": 83.9}}}, "ground_state": {"method": "r²SCAN+U", "program": "dft", "energy_above_hull_meV_per_atom": 4, "magnetic_order": "antiferromagnetic", "kind_of_order_is_decided_in_this_method": false}, "notes_on_the_results": {"notes": ["In HSE06 the crystal and the slab may have their open shells in different states, so its band edges are less sure.", "The surface stress isn't converged with thickness: a thinner slab gives -0.5 N/m.", "In the slab's middle, the orbitals that have a U started from the crystal's own filling. Near its faces they went on from a thinner slab's, which had started from that too. The free atoms were slightly shaken. Some or all of the outer Ti ions ended in another filling than the crystal's. The outer ions' other fillings weren't searched, and one may lie lower.", "The remaining notes are on the crystal's structure and ground state.", "The magnetic order is undecided, since the lowest states are too close to rank with confidence."]}, "run_times": {"this_property": ["The learned potential PET-OMat, first guess at the structure, which DFT may not use (68 atoms): 11 s on 4 vCPUs (AMD EPYC).", "The learned potential PET-OMat, screening and relaxations of candidate slabs, 6 runs: from 9 s (at most 96 atoms) to 5.6 min (at most 200 atoms, 4 faces) on 16 vCPUs (AMD EPYC), summing to 16 min.", "r²SCAN+U relaxation in a fixed cell, 5 runs (spin-polarised): from 12 min (68 atoms, 60 k-points, 12 steps) to 40 min (136 atoms, 8 k-points, cell with vacuum, 15 steps) on 16 vCPUs (AMD EPYC), summing to 1.7 h.", "r²SCAN+U relaxation in a fixed cell, 2 runs (spin-polarised, cell with vacuum): 17 min (204 atoms, 8 k-points, 8 steps) and 17 min (136 atoms, 4 k-points, 28 steps) on 32 vCPUs (AMD EPYC).", "r²SCAN+U single point, 8 runs (spin-polarised): from 57 s (68 atoms, 50 k-points) to 11 min (204 atoms, 10 k-points, cell with vacuum) on 16 vCPUs, summing to 35 min.", "r²SCAN+U single point with band energies, 3 runs (spin-polarised): from 18 s (68 atoms, 12 k-points, bands at 1 k-point) to 21 min (204 atoms, 10 k-points, bands at 14 k-points, cell with vacuum) on 16 vCPUs (AMD EPYC), summing to 22 min.", "HSE06 single point with band energies (68 atoms, 9 k-points, bands at 5 k-points, spin-polarised): 2.1 min on 32 vCPUs (AMD EPYC).", "HSE06 single point, with its SCF unconverged (136 atoms, 3 k-points, spin-polarised, cell with vacuum): 49 min on 32 vCPUs (Intel Xeon).", "HSE06 single point (136 atoms, 3 k-points, spin-polarised, cell with vacuum): 4.1 h on 32 vCPUs (Intel Xeon).", "Together these used 223 vCPU-hours.", "These runs were for 3 cuts of its faces together."]}}